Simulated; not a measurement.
{"formula": "HfAl3", "space_group": "Pm-3m", "property": "Raman spectrum", "method": {"name": "harmonic modes at Γ, from force constants by perturbation theory in r²SCAN", "program": "The DFT code, with our own scripts for the modes and their symmetries", "known_error": "In our tests on 8 metals, half of 23 measured Raman lines were met within 2.1%, but three were 13 to 15% off."}, "notes": ["The k-points can move a metal's low modes far: in our tests a denser mesh raised one by half in one metal, and made a large imaginary one real in another.", "The values leave out spin–orbit coupling."], "caution": "The crystal's structure or ground state is in some doubt; see the notes after the results.", "values": {"lines_allowed_by_symmetry": 0, "strongest_line_cm-1": null, "strongest_line_percent_of_area": null, "strongest_line_efficiency_1e-9_per_cm_per_sr": 0, "total_efficiency_1e-9_per_cm_per_sr": 0, "lines": [], "optical_modes_by_where_symmetry_allows_them": {"infrared": "2T1u", "neither Raman nor infrared": "T2u"}}, "structure": {"cell": {"a": 4.062}, "sites": [["Hf", "1a", 0, 0, 0], ["Al", "3c", 0, 0.5, 0.5]], "relaxed_in": "r²SCAN", "starting_structure": "a calculated one from the Open Quantum Materials Database"}, "ground_state": {"method": "r²SCAN", "program": "dft", "energy_above_hull_meV_per_atom": 30, "magnetic_order": "none"}, "notes_on_the_results": {"notes": ["There is no first-order Raman line. Weaker scattering by pairs of phonons isn't calculated.", "A separate calculation of its harmonic spectrum, by frozen waves, found no imaginary mode at its own wavevectors.", "The remaining notes are on the crystal's structure and ground state.", "The crystal lies 30 meV per atom above another structure of this formula, one from the Materials Project in space group I4/mmm."]}, "run_times": {"this_property": ["r²SCAN DFPT Γ-point phonons with their ground state (4 atoms, 3,456 k-points): 58 s on 16 vCPUs (AMD EPYC)."]}}